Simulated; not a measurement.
{"formula": "YPO4", "space_group": "Cmcm", "property": "spin–orbit splittings at the band edges", "method": {"name": "r²SCAN with spin–orbit coupling", "program": "dft", "known_error": "In our tests on 11 semiconductors with no atom heavier than tellurium, r²SCAN's split-off energies were typically 5% under the measured ones (in Carrier and Wei, arXiv:cond-mat/0403409), while its gaps are usually too narrow, and its spin splittings have had only one test against measurement (Sakano et al., arXiv:1205.3005)."}, "notes": ["The bands, and so the gap, were made self-consistent with spin–orbit coupling, with no atom moved.", "The crystal has an inversion, which with time reversal keeps every level twofold, so no band's spins are split.", "Coordinates of k are in the reciprocal axes of the conventional cell.", "The remaining notes are on the crystal's structure and ground state.", "The gap in r²SCAN is typically 20 to 30% too narrow, by our tests."], "structure": {"cell": {"a": 6.907, "b": 6.091, "c": 6.901}, "sites": [["Y", "4c", 0, 0.1373, 0.25], ["P", "4c", 0, 0.6433, 0.25], ["O", "8f", 0, 0.2011, 0.5741], ["O", "8g", 0.178, 0.4928, 0.25]], "relaxed_in": "r²SCAN", "starting_structure": "a calculated one from the Open Quantum Materials Database"}, "values": {"r²SCAN_gap_without_the_coupling_eV": 6.44, "r²SCAN_gap_with_the_coupling_eV": 6.44, "valence_top_at": "zone-boundary point k = (1, 0, 0)", "conduction_bottom_at": "near k = (0.42, 0.25, 0.42)", "valence_spin_splitting_meV": 0, "valence_spin_splitting_coefficient_α_eV_Å": 0, "conduction_spin_splitting_meV": 0, "conduction_spin_splitting_coefficient_α_eV_Å": 0}, "measured": ["Measured on YPO4 (I41/amd): band gap 8.1 eV.", "Measured on YPO4 (I41/amd): optical gap 8.55 eV (powder, 7 K, exciton peak in VUV luminescence excitation spectrum)."], "ground_state": {"method": "r²SCAN", "program": "dft", "energy_above_hull_meV_per_atom": 25, "magnetic_order": "none"}, "notes_on_the_results": {"notes": ["Without the coupling, neither edge is a threefold level that lies clear of the other bands, so no split-off energy is given.", "The remaining notes are on the crystal's structure and ground state.", "The crystal lies 25 meV per atom above another structure of this formula, a measured one (COD 1530427) in space group I4_1/amd."]}, "run_times": {"this_property": ["r²SCAN+SOC single point with band energies (12 atoms, 72 k-points, with a search for the band edges over many further k-points): 11 s on 16 vCPUs (AMD EPYC)."]}}